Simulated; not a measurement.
{"formula": "LiFeI4", "space_group": "P-42c", "property": "relaxed structure and formation energy", "method": {"name": "r²SCAN+U+rVV10 (U = 2.5 eV on Fe)", "program": "our DFT code", "known_error": "On oxides and halides with a U in our tests, it missed measured formation enthalpies by 0.03 eV per atom and volumes by 2% on average. Its competing phases and elements may have used any of our builds. Put on one zero, their energies agreed within 0.13 meV per atom in nine of ten, but about one magnetic run in fifty ended in another state."}, "notes": ["A learned potential took the relaxation's first steps, and DFT finished it. No distortion of lower symmetry was looked for, except any that an order of spins or orbitals brings, so the crystal may be unstable against one.", "The values with spin–orbit coupling rest on a further run, with no atom moved and the spins started along c. All the others leave it out. In our tests on six compounds, our DFT code and VASP differed by 0.01 eV per atom on average in the coupling's effect on the formation energy.", "The hull is built from a list of measured and predicted phases of these elements, in the same method. Most of those were relaxed by a learned potential and then loosely by DFT, which in a few left the potential's cell as it was.", "The energies of the metals with a U, and of O₂, F₂ and Cl₂, each have a shift that is fitted to measured formation enthalpies.", "The formation energy is relative to bcc Li, Fe's fitted energy and solid I₂.", "In our tests on five chlorides and bromides, the gap in r²SCAN with a U was up to 1.5 eV too narrow.", "With spin–orbit coupling a gap in r²SCAN+U+rVV10 is usually too narrow, so it needn't be nearer the real one than the gap without.", "r²SCAN+U+rVV10 can choose the wrong magnetic order, or give one to a crystal that really has none."], "values": {"formation_energy_eV_per_atom": -0.606, "energy_above_hull_meV_per_atom": 64, "band_gap_eV": 1.49, "gap_is_direct": false, "least_direct_gap_eV": 1.55, "density_g_per_cm3": 4.17, "volume_Å3_per_atom": 37.9, "magnetic_order": "antiferromagnetic", "kind_of_order_is_decided_in_this_method": true, "net_moment_μB_per_formula_unit": 0.0, "formation_energy_with_spin_orbit_eV_per_atom": -0.596, "band_gap_with_spin_orbit_eV": 1.33, "dimensions_of_bonding": 3, "is_polar": false, "nearest_neighbours_Å": {"Fe–I": 2.57, "Li–I": 2.74}, "neighbours": {"Li": "4 I at 2.74 Å [LiI₄ tetrahedron, angles 107 to 114°]", "Fe": "4 I at 2.57 Å [FeI₄ tetrahedron, angles 105 to 112°]", "I": "1 Fe at 2.57 Å and 1 Li at 2.74 Å"}, "lowest_mixture_of_other_formulas": [{"formula": "FeI2", "space_group": "C2/m", "share_of_atoms": 0.5, "formation_energy_eV_per_atom": -0.431, "structure_is_from": "the Materials Project"}, {"formula": "LiI", "space_group": "Fm-3m", "share_of_atoms": 0.333, "formation_energy_eV_per_atom": -1.365, "structure_is_from": "the Materials Project"}, {"formula": "I2", "share_of_atoms": 0.167}], "energy_above_that_mixture_meV_per_atom": 64}, "structure": {"cell": {"a": 6.23, "c": 11.718}, "sites": [["Li", "2e", 0, 0, 0], ["Fe", "2b", 0.5, 0, 0.25], ["I", "8n", 0.2512, 0.2688, 0.6274]], "relaxed_in": "r²SCAN+U+rVV10 (U = 2.5 eV on Fe)", "before_relaxation": {"source": "a calculated one, made by putting other elements into a structure from the Materials Project or the Crystallography Open Database and relaxing it with the learned potential PET-OMat", "space_group": "P-42c", "cell": {"a": 6.511, "c": 12.024}, "sites": [["Li", "2e", 0, 0, 0], ["Fe", "2b", 0.5, 0, 0.25], ["I", "8n", 0.2325, 0.2753, 0.6286]]}}, "notes_on_the_results": {"notes": ["Through its 4 I, Li shares corners with 4 Fe. Through its 4 I, Fe shares corners with 4 Li.", "Another structure of this formula, one built by analogy with a form of NaAlI₄, in space group Pnma, is level with the crystal, and has nearly the same volume.", "Occupations of the d shells' natural orbitals, out of 1 for each spin, with U = 2.5 eV on Fe: Fe, majority 1.00 × 5 and minority 0.34, 0.31, 0.28, 0.13, 0.09.", "The band gap is indirect, from X to R. The least direct gap lies at a point near k = (0.5, 0.33, 0). Here k is in the reciprocal axes of the conventional cell."]}, "run_times": {"relaxation_and_ground_state": ["Our DFT code, r²SCAN+U+rVV10 single point, 4 runs (spin-polarised): from 20 s (24 atoms, 18 k-points, light settings) to 50 s (12 atoms, 32 k-points) on 4 vCPUs, summing to 2.0 min.", "Our DFT code, r²SCAN+U+rVV10 relaxation (12 atoms, 18 k-points, spin-polarised, 7 steps): 56 s on 4 vCPUs (Intel Xeon 6975P-C).", "Our DFT code, r²SCAN+U+rVV10 relaxation (12 atoms, 100 k-points, spin-polarised, 2 steps): 25 s on 16 vCPUs (AMD EPYC).", "Our DFT code, r²SCAN+U+rVV10 single point (12 atoms, 18 k-points, light settings): 70 s on 4 vCPUs (Intel Xeon).", "Our DFT code, r²SCAN+U+rVV10 single point, 3 runs (12 atoms, spin-polarised, light settings): from 32 s (18 k-points) to 39 s (32 k-points) on 4 vCPUs (Intel Xeon), summing to 1.8 min.", "Our DFT code, r²SCAN+U+rVV10 single point, 3 runs (spin-polarised, light settings): from 25 s to 47 s (both of those: 48 atoms, 8 k-points) on 16 vCPUs (Intel Xeon), summing to 98 s.", "Our DFT code, r²SCAN+U+rVV10 relaxation (12 atoms, 100 k-points, spin-polarised, 4 steps): 19 s on 16 vCPUs (AMD EPYC).", "Our DFT code, r²SCAN+U+rVV10 single point with band energies, 3 runs (12 atoms, spin-polarised): from 8 s (16 k-points, bands at 14 k-points) to 43 s (100 k-points, bands at 42 k-points) on 16 vCPUs, summing to 93 s.", "Our DFT code, r²SCAN+U+rVV10+SOC single point with band energies, 2 runs (12 atoms, 16 k-points): 13 s (with a search for the band edges over many further k-points) and 14 s (bands at 14 k-points) on 16 vCPUs (AMD EPYC).", "Together these used 94 vCPU-minutes."]}}